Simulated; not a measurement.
{"formula": "TlCuSe2", "space_group": "I-42d", "property": "optical response and colour of a metal", "method": {"name": "r²SCAN", "program": "dft", "known_error": "In our tests on 21 metals, its reflectance near 633 nm missed the measured one by 4 percentage points in the median, but by 19 to 28 in copper, TiN and AuAl₂, and in an earlier test by 38 in VN."}, "notes": ["The spectrum is that of independent particles, without local fields or spin–orbit coupling. The free electrons' damping isn't calculated, but taken as 0.1 eV. The transitions between bands are smeared by 0.1 eV, and their lifetimes, which would smooth peaks and dips, are left out.", "A reflectance is a flat surface's at normal incidence, and the colour is that of its mirror reflection in daylight. They and ε are means over polarisations. The film is free-standing and has that mean ε, and the sunlight is AM1.5G. The sphere is far smaller than the wavelength, and a value for a range is a mean over photon energy. The dip is the lowest clear local minimum from 390 to 750 nm, and its place is only rough.", "r²SCAN puts the filled d bands of Cu too high, so any transitions from them begin too low, in a true metal by some tenths of an eV.", "The remaining notes are on the crystal's structure and ground state.", "r²SCAN puts Cu's and Ag's filled d levels too high, so such a compound's gap is typically 0.6 to 1.1 eV too narrow, and can close."], "caution": "Some of these results are doubtful; see the notes after them.", "structure": {"cell": {"a": 5.891, "c": 11.845}, "sites": [["Tl", "4a", 0, 0, 0], ["Cu", "4b", 0, 0, 0.5], ["Se", "8d", 0.2961, 0.25, 0.125]], "relaxed_in": "r²SCAN", "starting_structure": "a measured one from the Crystallography Open Database"}, "values": {"unscreened_plasma_energy_of_free_electrons_eV": null, "polarisation_of_plasmon_and_onset": "none, as they are those of the mean ε", "lowest_plasmon_eV": null, "interband_onset_eV": null, "reflectance_percent": {"450 nm": 26, "550 nm": 30, "633 nm": 35, "650 nm": 35}, "permittivity_at_633_nm": {"ε1": 2.6, "ε2": 8.4}, "dip_in_reflectance": {"wavelength_nm": 400, "reflectance_percent": 16}, "interband_ε2": {"0.5 eV": 8.8, "0.75 eV": 12, "1 eV": 21, "1.25 eV": 17, "1.5 eV": 12, "2 eV": 8.1, "3 eV": 3.5, "5 eV": 6.3}, "colour_CIELAB": {"L*": 62, "a*": 2, "b*": 9, "C*": 9}, "sunlight_absorbed_by_an_opaque_piece_percent": 63, "daylight_through_a_10_nm_film_percent": 52, "width_of_hyperbolic_range_eV": 0.0, "absorption_of_a_small_sphere_in_water_um2_per_um3": {"400 to 700 nm": 19, "700 to 1350 nm": 7.6}, "mean_interband_ε2_from_800_to_2500_nm": 15}, "ground_state": {"method": "r²SCAN", "program": "dft", "energy_above_hull_meV_per_atom": 0, "magnetic_order": "none"}, "notes_on_the_results": {"notes": ["In this method it is a semimetal, whose few free carriers depend on how the Fermi level is smeared. Their plasma energy comes out about 0.2 eV, which is too rough to count as a value, and the plasmon gets none either.", "Up to 8 eV, the mean ε₂ of the transitions between bands has local peaks of 23 at 1.1 eV and 9.3 at 4.0 eV. It is already over 1 at 0.3 eV, the lowest energy that is looked at, so no onset is given.", "At 633 nm, depending on the polarisation, it reflects 36% across c and 31% along c, a contrast of 5 points.", "Between 0.5 and 5 eV, a small sphere of it in water absorbs with its most prominent peak at 2.88 eV, where its cross-section for each volume is 24 μm² per μm³ and ε is 1.8 + 4.5i for the polarisation that absorbs most. By 5 eV that cross-section has risen further, to 41. The sphere's plasmon needs ε₁ near −3.5 and a small ε₂.", "From 6.62 eV to 6.88 eV, ε₁ is negative for one polarisation and positive for another. But to count as hyperbolic it has to be larger in size than ε₂ in both, and no such range is 0.05 eV wide. Within that stretch it comes nearest at 6.72 eV, where ε is 0.74 + 6.6i across c and −0.81 + 7.3i along c."]}, "run_times": {"this_property": ["r²SCAN single point with independent-particle optics (8 atoms, 288 k-points, 57 empty bands): 21 min on 4 vCPUs (AMD EPYC)."]}}